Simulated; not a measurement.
{"material": "amorphous Si₁O₁.₄₅N₀.₃₆ on Si₃Ge", "family": "amorphous insulators on silicon, germanium and other cubic channels", "design": {"channel": "Si3Ge", "host": "Si", "guest": "Si", "share": 0.2, "nitrogen": 0.2}, "what": "one periodic stack of amorphous Si₁O₁.₄₅N₀.₃₆ and Si₃Ge(001), with two interfaces", "formula": "Ge24N20O82Si112", "method": "A stack is periodic, with two abrupt interfaces on Si₃Ge(001), and has no native oxide, interlayer, hydrogen or fixed charge. The insulator has just enough extra anions to take the electrons of the faces' cut bonds. The channel is an unstrained, ordered cell of eight atoms, and not a random alloy. The insulator was melted and quenched between the faces by the learned potential PET-MAD, with every mass set to 25 u, under restraints that keep the channel whole, its back bonds free of anions, the anions apart and the film unpolarised. Then r²SCAN relaxed it for up to about eight steps at one k-point, with the channel's inner planes held, and lined up the two sides by the potentials at their atoms. The insulator's edges are medians over 6 cells of the glass alone, which PET-MAD quenched and r²SCAN relaxed. They are from PBE0 with 1/ε∞ of exact exchange, in one snapshot of PET-MAD's zero-point and 300 K vibrations. The channel's edges are HSE06's at r²SCAN's lattice, with the valence edge raised as spin–orbit coupling raises r²SCAN's. The code is our DFT code, but for the channel's lattice and spin–orbit shift and the glass's ε∞, which are VASP's.", "check_against_measurements": {"summary": "This method failed its check, against internal photoemission from one group on 12 channels and photoemission from seven groups on silicon. Between channels, a change in the insulator's conduction edge over the channel's valence edge was 0.68 eV off (root mean square), where 0.5 was allowed and predicting no change gives 0.70. A change of insulator was 0.69 eV off for electrons, against 0.64, and 0.87 for holes, against 0.92. Without silica, both were about twice as far off as predicting no change. Against internal photoemission, the conduction edges of insulators other than silica lay 0.5 eV too low on silicon, on average, and 0.5 eV too high on germanium. Barriers for holes were 0.7 eV too high on average, and Al₂O₃'s and HfO₂'s on silicon 0.9 to 2.3 eV too high. Nine of the alloy channels weren't compared, SiGe among them. The channel's gap, which the barrier for electrons subtracts, is unchecked, as are the density, the permittivity and the bonds.", "properties": {}}, "caveats": ["The potential feels no long-range field, and it sets where the ions near the interface end up, and so the interface's dipole. Melting eight pairs again in r²SCAN moved their mean barriers by up to 0.7 eV, and the standard errors leave that out.", "A stack has a gap if r²SCAN gives it over 0.3 eV at its one k-point. The others are averaged in, and the mean is unsound if they are the majority.", "By our own rule, a cell is partly crystallised if its cations' strongest Bragg peak is over half a perfect crystal's. Glassy ones have 0.15 to 0.4 of it, and some lie between.", "The hybrid's gaps of these glasses can miss those of real films by about 2 eV either way. Silica's is 9.9 eV against a measured 8.9 (Afanas'ev and Stesmans, 2000)."], "against_photoemission": "This very pair wasn't compared. In the check's SiO₂ on Si, the insulator's conduction edge over the channel's valence edge is 0.11 eV below the median of 3 series of measurements (whose values span 0.2 eV), and the barrier for holes is 1.13 eV above the median of 5 series of measurements (whose values span 0.5 eV). Nitrogen moves the valence edge, and this design may miss by another amount.", "this_stack": {"electron_barrier_ev": 2.33, "hole_barrier_ev": 4.154, "r2scan_gap_at_one_k_point_ev": 0.828}, "mean_of_all_stacks": {"electron_barrier_ev": 3.09, "hole_barrier_ev": 3.392, "percent_with_a_gap": 80.0}, "partly_crystallised": false, "strongest_bragg_peak_of_the_cations": 0.162, "mean_atom_of_the_channel_faces": {"bonds_to_insulator_anions": 1.938, "bonds_to_insulator_cations": 0.062, "bonds_along_the_face": 0.125, "share_with_under_four_bonds": 0.125}, "largest_force_left_ev_angstrom": 0.124, "quench_ps": 13.8, "structure_from_learned_potential": {"lattice_angstrom": [[10.99, 0.0, 0.0], [0.0, 10.99, 0.0], [0.0, 0.0, 32.809]], "sites_fractional": [["Si", 0.9805, 0.9949, 0.4331], ["Si", 0.27, 0.288, 0.4169], ["Si", 0.9659, 0.4905, 0.4133], ["Si", 0.2837, 0.7699, 0.4173], ["Si", 0.4837, 0.9828, 0.4135], ["Si", 0.7592, 0.2709, 0.4204], ["Si", 0.4923, 0.4751, 0.4152], ["Si", 0.7834, 0.7756, 0.4266], ["Ge", 0.1237, 0.3864, 0.3761], ["Si", 0.3732, 0.1333, 0.378], ["Ge", 0.1226, 0.8807, 0.3844], ["Si", 0.3892, 0.6287, 0.377], ["Ge", 0.6269, 0.3673, 0.373], ["Si", 0.878, 0.1261, 0.384], ["Ge", 0.6325, 0.8676, 0.3799], ["Si", 0.8691, 0.6393, 0.3766], ["Si", 0.999, 0.2488, 0.3373], ["Ge", 0.246, 0.0031, 0.337], ["Si", 0.0034, 0.7564, 0.3368], ["Ge", 0.2558, 0.5087, 0.3346], ["Si", 0.4976, 0.246, 0.3335], ["Ge", 0.7553, 0.0028, 0.3376], ["Si", 0.5076, 0.7506, 0.3347], ["Ge", 0.7501, 0.5054, 0.3341], ["Si", 0.1236, 0.1264, 0.2931], ["Si", 0.3764, 0.3736, 0.2931], ["Si", 0.1236, 0.6264, 0.2931], ["Si", 0.3764, 0.8736, 0.2931], ["Si", 0.6236, 0.1264, 0.2931], ["Si", 0.8764, 0.3736, 0.2931], ["Si", 0.6236, 0.6264, 0.2931], ["Si", 0.8764, 0.8736, 0.2931], ["Si", 0.9986, 0.0014, 0.2521], ["Si", 0.2514, 0.2486, 0.2521], ["Si", 0.9986, 0.5014, 0.2521], ["Si", 0.2514, 0.7486, 0.2521], ["Si", 0.4986, 0.0014, 0.2521], ["Si", 0.7514, 0.2486, 0.2521], ["Si", 0.4986, 0.5014, 0.2521], ["Si", 0.7514, 0.7486, 0.2521], ["Ge", 0.1236, 0.3736, 0.2103], ["Si", 0.3764, 0.1264, 0.2103], ["Ge", 0.1236, 0.8736, 0.2103], ["Si", 0.3764, 0.6264, 0.2103], ["Ge", 0.6236, 0.3736, 0.2103], ["Si", 0.8764, 0.1264, 0.2103], ["Ge", 0.6236, 0.8736, 0.2103], ["Si", 0.8764, 0.6264, 0.2103], ["Si", 0.9986, 0.2486, 0.1675], ["Ge", 0.2514, 0.0014, 0.1675], ["Si", 0.9986, 0.7486, 0.1675], ["Ge", 0.2514, 0.5014, 0.1675], ["Si", 0.4986, 0.2486, 0.1675], ["Ge", 0.7514, 0.0014, 0.1675], ["Si", 0.4986, 0.7486, 0.1675], ["Ge", 0.7514, 0.5014, 0.1675], ["Si", 0.1236, 0.1264, 0.1256], ["Si", 0.3764, 0.3736, 0.1256], ["Si", 0.1236, 0.6264, 0.1256], ["Si", 0.3764, 0.8736, 0.1256], ["Si", 0.6236, 0.1264, 0.1256], ["Si", 0.8764, 0.3736, 0.1256], ["Si", 0.6236, 0.6264, 0.1256], ["Si", 0.8764, 0.8736, 0.1256], ["Si", 0.9968, 0.0012, 0.0841], ["Si", 0.2637, 0.2468, 0.0837], ["Si", 0.0029, 0.4966, 0.0853], ["Si", 0.2489, 0.754, 0.0866], ["Si", 0.5026, 0.9996, 0.0841], ["Si", 0.7497, 0.2503, 0.0839], ["Si", 0.4948, 0.5022, 0.0853], ["Si", 0.7579, 0.749, 0.0841], ["Ge", 0.1455, 0.3855, 0.0447], ["Si", 0.3921, 0.1256, 0.0394], ["Ge", 0.1052, 0.8535, 0.0449], ["Si", 0.3807, 0.6424, 0.0454], ["Ge", 0.5922, 0.3486, 0.0455], ["Si", 0.8915, 0.1422, 0.041], ["Ge", 0.6322, 0.8783, 0.0422], ["Si", 0.88, 0.6183, 0.0434], ["Si", 0.0549, 0.2382, 0.0024], ["Ge", 0.2323, 0.992, 0.0062], ["Si", 0.0237, 0.6736, 0.9906], ["Ge", 0.227, 0.5605, 0.0029], ["Si", 0.5121, 0.1653, 0.9778], ["Ge", 0.7576, 0.0193, 0.9978], ["Si", 0.5322, 0.7271, 0.0021], ["Ge", 0.7207, 0.4924, 0.0106], ["N", 0.672, 0.302, 0.8995], ["N", 0.4019, 0.8461, 0.5137], ["O", 0.2471, 0.2515, 0.9186], ["N", 0.9426, 0.4053, 0.688], ["N", 0.3982, 0.273, 0.8114], ["O", 0.5948, 0.3874, 0.7646], ["O", 0.2281, 0.2915, 0.6158], ["O", 0.0529, 0.3203, 0.9615], ["O", 0.7873, 0.9304, 0.9532], ["O", 0.9755, 0.55, 0.461], ["Si", 0.0158, 0.913, 0.8716], ["Si", 0.862, 0.8117, 0.9369], ["O", 0.1075, 0.4816, 0.7483], ["O", 0.0538, 0.2563, 0.7266], ["Si", 0.6726, 0.7362, 0.8074], ["O", 0.7576, 0.8451, 0.7889], ["O", 0.1564, 0.8077, 0.5297], ["O", 0.0124, 0.7459, 0.5873], ["Si", 0.3876, 0.0606, 0.6325], ["Si", 0.7845, 0.739, 0.5196], ["Si", 0.7048, 0.3094, 0.7854], ["N", 0.6364, 0.2047, 0.8184], ["O", 0.7886, 0.6825, 0.937], ["O", 0.5584, 0.5599, 0.6188], ["O", 0.7203, 0.4126, 0.6516], ["O", 0.1844, 0.4197, 0.824], ["O", 0.565, 0.831, 0.6209], ["O", 0.9011, 0.8313, 0.5221], ["Si", 0.0303, 0.9057, 0.7764], ["N", 0.4594, 0.3778, 0.6593], ["O", 0.3185, 0.5016, 0.6079], ["Si", 0.4643, 0.2529, 0.6903], ["Si", 0.5018, 0.7655, 0.5364], ["O", 0.5968, 0.191, 0.6963], ["O", 0.4445, 0.6481, 0.5587], ["Si", 0.4187, 0.9133, 0.9441], ["O", 0.0231, 0.3664, 0.5052], ["O", 0.4572, 0.2789, 0.9523], ["O", 0.3782, 0.8858, 0.4257], ["Si", 0.0254, 0.0961, 0.5282], ["N", 0.6685, 0.2558, 0.4655], ["O", 0.7943, 0.777, 0.6133], ["O", 0.4342, 0.2119, 0.4856], ["O", 0.8684, 0.5128, 0.8867], ["O", 0.7425, 0.7695, 0.7138], ["O", 0.7508, 0.7152, 0.4721], ["Si", 0.7819, 0.8845, 0.7423], ["Si", 0.9095, 0.2687, 0.7122], ["O", 0.1457, 0.4697, 0.9064], ["O", 0.0175, 0.0397, 0.8956], ["Si", 0.3312, 0.403, 0.8312], ["N", 0.2796, 0.9158, 0.9624], ["N", 0.9202, 0.3418, 0.6046], ["O", 0.8968, 0.571, 0.6294], ["O", 0.509, 0.7801, 0.6997], ["O", 0.8455, 0.1631, 0.6823], ["O", 0.9292, 0.9149, 0.742], ["N", 0.8729, 0.3722, 0.4339], ["O", 0.2769, 0.0681, 0.5999], ["O", 0.3772, 0.3872, 0.4289], ["Si", 0.2701, 0.7851, 0.5004], ["Si", 0.1066, 0.514, 0.7963], ["O", 0.6041, 0.5633, 0.6976], ["N", 0.1669, 0.8709, 0.7638], ["O", 0.0289, 0.2729, 0.8849], ["Si", 0.2828, 0.524, 0.9107], ["O", 0.3171, 0.5173, 0.9585], ["N", 0.1504, 0.1897, 0.5377], ["O", 0.2846, 0.6616, 0.894], ["O", 0.4975, 0.7938, 0.9599], ["O", 0.5383, 0.3907, 0.5227], ["N", 0.7837, 0.3786, 0.8237], ["O", 0.7537, 0.63, 0.8273], ["N", 0.6512, 0.792, 0.5441], ["Si", 0.2853, 0.7986, 0.8774], ["O", 0.5833, 0.4976, 0.4554], ["Si", 0.4513, 0.3629, 0.7722], ["Si", 0.869, 0.4298, 0.6423], ["Si", 0.6257, 0.1001, 0.5767], ["O", 0.3732, 0.1566, 0.6693], ["O", 0.5608, 0.0324, 0.453], ["Si", 0.8511, 0.5448, 0.9344], ["O", 0.4502, 0.1781, 0.8807], ["O", 0.7033, 0.2237, 0.5841], ["N", 0.372, 0.4237, 0.8819], ["Si", 0.4647, 0.8897, 0.8441], ["Si", 0.4094, 0.3168, 0.5199], ["N", 0.7912, 0.2481, 0.7472], ["Si", 0.252, 0.1985, 0.5782], ["O", 0.9829, 0.7984, 0.9656], ["Si", 0.6138, 0.6937, 0.7197], ["N", 0.7793, 0.4287, 0.9618], ["O", 0.1864, 0.2512, 0.4567], ["O", 0.476, 0.0215, 0.8229], ["O", 0.0133, 0.0511, 0.4799], ["Si", 0.3033, 0.3938, 0.6416], ["O", 0.0354, 0.9832, 0.5596], ["O", 0.6679, 0.1828, 0.9768], ["O", 0.9894, 0.9321, 0.822], ["O", 0.3886, 0.4852, 0.7924], ["O", 0.5847, 0.8048, 0.8395], ["Si", 0.8462, 0.2486, 0.5779], ["Si", 0.0894, 0.3957, 0.7085], ["O", 0.3755, 0.7059, 0.6362], ["O", 0.4003, 0.2971, 0.7318], ["Si", 0.7446, 0.2836, 0.9421], ["Si", 0.8857, 0.6734, 0.5957], ["Si", 0.6837, 0.8484, 0.5931], ["O", 0.5034, 0.0336, 0.9551], ["O", 0.177, 0.6452, 0.7994], ["Si", 0.4235, 0.6024, 0.6051], ["N", 0.2388, 0.7061, 0.4605], ["O", 0.1277, 0.1157, 0.9926], ["Si", 0.7314, 0.26, 0.8564], ["Si", 0.9367, 0.1627, 0.8952], ["O", 0.899, 0.1675, 0.5411], ["O", 0.8767, 0.8874, 0.4377], ["O", 0.2091, 0.4173, 0.6798], ["O", 0.7123, 0.0056, 0.7275], ["O", 0.8659, 0.1916, 0.9381], ["Si", 0.2344, 0.7752, 0.7938], ["Si", 0.9096, 0.4301, 0.4813], ["O", 0.5953, 0.0951, 0.5288], ["O", 0.7785, 0.4383, 0.5056], ["O", 0.9717, 0.5369, 0.8138], ["N", 0.4037, 0.8888, 0.8923], ["O", 0.8309, 0.6313, 0.5509], ["Si", 0.1587, 0.3058, 0.5019], ["O", 0.5141, 0.0851, 0.6082], ["O", 0.981, 0.5677, 0.9574], ["O", 0.1459, 0.8465, 0.875], ["Si", 0.389, 0.2842, 0.908], ["O", 0.5941, 0.6834, 0.7686], ["Si", 0.0262, 0.8397, 0.5495], ["Si", 0.4596, 0.8119, 0.6549], ["Si", 0.5878, 0.4738, 0.6577], ["O", 0.2805, 0.3881, 0.5117], ["Si", 0.6439, 0.3992, 0.4872], ["Si", 0.5678, 0.1461, 0.4832], ["Si", 0.7276, 0.1459, 0.7131], ["Si", 0.4916, 0.1675, 0.833], ["O", 0.8395, 0.1553, 0.859], ["O", 0.3812, 0.9331, 0.6559], ["O", 0.718, 0.9897, 0.5882], ["N", 0.3416, 0.8042, 0.8265], ["O", 0.6171, 0.6113, 0.9939], ["O", 0.9059, 0.8326, 0.8897], ["Si", 0.1212, 0.329, 0.918], ["O", 0.3849, 0.2464, 0.562], ["Si", 0.8429, 0.5139, 0.8379]]}, "structure_after_r2scan": {"lattice_angstrom": [[10.99, 0.0, 0.0], [0.0, 10.99, 0.0], [0.0, 0.0, 32.809]], "sites_fractional": [["Si", 0.9711, 0.9862, 0.4288], ["Si", 0.2632, 0.2838, 0.415], ["Si", 0.9581, 0.4877, 0.4135], ["Si", 0.2769, 0.7677, 0.4166], ["Si", 0.4761, 0.9771, 0.412], ["Si", 0.7512, 0.2654, 0.419], ["Si", 0.4839, 0.4713, 0.4149], ["Si", 0.7736, 0.7706, 0.4226], ["Ge", 0.1171, 0.3859, 0.376], ["Si", 0.3696, 0.1308, 0.3774], ["Ge", 0.1191, 0.8779, 0.383], ["Si", 0.3842, 0.6276, 0.3773], ["Ge", 0.6208, 0.3666, 0.3728], ["Si", 0.872, 0.1234, 0.3829], ["Ge", 0.6254, 0.8663, 0.3777], ["Si", 0.8671, 0.6358, 0.3755], ["Si", 0.9956, 0.2468, 0.3367], ["Ge", 0.2443, 0.001, 0.336], ["Si", 0.0012, 0.7539, 0.3357], ["Ge", 0.2533, 0.5061, 0.3344], ["Si", 0.4947, 0.2435, 0.3329], ["Ge", 0.7527, 0.0006, 0.3363], ["Si", 0.5027, 0.7463, 0.3338], ["Ge", 0.7476, 0.5025, 0.3336], ["Si", 0.1236, 0.1264, 0.2931], ["Si", 0.3764, 0.3736, 0.2931], ["Si", 0.1236, 0.6264, 0.2931], ["Si", 0.3764, 0.8736, 0.2931], ["Si", 0.6236, 0.1264, 0.2931], ["Si", 0.8764, 0.3736, 0.2931], ["Si", 0.6236, 0.6264, 0.2931], ["Si", 0.8764, 0.8736, 0.2931], ["Si", 0.9986, 0.0014, 0.2521], ["Si", 0.2514, 0.2486, 0.2521], ["Si", 0.9986, 0.5014, 0.2521], ["Si", 0.2514, 0.7486, 0.2521], ["Si", 0.4986, 0.0014, 0.2521], ["Si", 0.7514, 0.2486, 0.2521], ["Si", 0.4986, 0.5014, 0.2521], ["Si", 0.7514, 0.7486, 0.2521], ["Ge", 0.1236, 0.3736, 0.2103], ["Si", 0.3764, 0.1264, 0.2103], ["Ge", 0.1236, 0.8736, 0.2103], ["Si", 0.3764, 0.6264, 0.2103], ["Ge", 0.6236, 0.3736, 0.2103], ["Si", 0.8764, 0.1264, 0.2103], ["Ge", 0.6236, 0.8736, 0.2103], ["Si", 0.8764, 0.6264, 0.2103], ["Si", 0.9986, 0.2486, 0.1675], ["Ge", 0.2514, 0.0014, 0.1675], ["Si", 0.9986, 0.7486, 0.1675], ["Ge", 0.2514, 0.5014, 0.1675], ["Si", 0.4986, 0.2486, 0.1675], ["Ge", 0.7514, 0.0014, 0.1675], ["Si", 0.4986, 0.7486, 0.1675], ["Ge", 0.7514, 0.5014, 0.1675], ["Si", 0.1236, 0.1264, 0.1256], ["Si", 0.3764, 0.3736, 0.1256], ["Si", 0.1236, 0.6264, 0.1256], ["Si", 0.3764, 0.8736, 0.1256], ["Si", 0.6236, 0.1264, 0.1256], ["Si", 0.8764, 0.3736, 0.1256], ["Si", 0.6236, 0.6264, 0.1256], ["Si", 0.8764, 0.8736, 0.1256], ["Si", 0.9971, 0.0003, 0.0852], ["Si", 0.2619, 0.2492, 0.0829], ["Si", 0.9995, 0.4951, 0.0848], ["Si", 0.2455, 0.7555, 0.0856], ["Si", 0.503, 0.0038, 0.0834], ["Si", 0.7522, 0.2454, 0.0843], ["Si", 0.4897, 0.5044, 0.0858], ["Si", 0.7582, 0.7436, 0.083], ["Ge", 0.1335, 0.3759, 0.0431], ["Si", 0.4315, 0.1717, 0.043], ["Ge", 0.0761, 0.8327, 0.0476], ["Si", 0.3643, 0.6329, 0.0435], ["Ge", 0.5854, 0.3407, 0.0502], ["Si", 0.8861, 0.1292, 0.0394], ["Ge", 0.6177, 0.8627, 0.0423], ["Si", 0.8653, 0.5993, 0.0405], ["Si", 0.0532, 0.2177, 0.0029], ["Ge", 0.18, 0.9472, 0.9981], ["Si", 0.004, 0.6307, 0.985], ["Ge", 0.2112, 0.5442, 0.0005], ["Si", 0.4855, 0.1518, 0.9728], ["Ge", 0.7604, 0.9814, 0.0022], ["Si", 0.5145, 0.7147, 0.0009], ["Ge", 0.7006, 0.4758, 0.0063], ["N", 0.6396, 0.2785, 0.8946], ["N", 0.3633, 0.8417, 0.5187], ["O", 0.215, 0.2187, 0.9076], ["N", 0.9137, 0.3859, 0.6834], ["N", 0.3691, 0.249, 0.8066], ["O", 0.5659, 0.3636, 0.7598], ["O", 0.2046, 0.2706, 0.6115], ["O", 0.0389, 0.2797, 0.9586], ["O", 0.792, 0.9014, 0.9564], ["O", 0.963, 0.545, 0.4617], ["Si", 0.9925, 0.8967, 0.8684], ["Si", 0.8547, 0.784, 0.9348], ["O", 0.0818, 0.4583, 0.7437], ["O", 0.0253, 0.2347, 0.7206], ["Si", 0.644, 0.7137, 0.8009], ["O", 0.7298, 0.8235, 0.7835], ["O", 0.1179, 0.7787, 0.5277], ["O", 0.9736, 0.7455, 0.5879], ["Si", 0.3647, 0.0435, 0.6286], ["Si", 0.7588, 0.7318, 0.5154], ["Si", 0.6759, 0.2856, 0.7809], ["N", 0.607, 0.1807, 0.8132], ["O", 0.7731, 0.661, 0.9345], ["O", 0.5278, 0.5447, 0.6147], ["O", 0.6938, 0.3941, 0.6448], ["O", 0.1549, 0.3947, 0.8193], ["O", 0.5201, 0.8156, 0.6089], ["O", 0.8699, 0.8292, 0.521], ["Si", 0.0043, 0.8871, 0.7731], ["N", 0.4333, 0.3594, 0.6546], ["O", 0.2911, 0.4806, 0.6027], ["Si", 0.4365, 0.2349, 0.686], ["Si", 0.47, 0.7553, 0.5351], ["O", 0.568, 0.1707, 0.6921], ["O", 0.419, 0.6277, 0.5531], ["Si", 0.3983, 0.8957, 0.9401], ["O", 0.0118, 0.356, 0.5031], ["O", 0.4157, 0.2571, 0.9471], ["O", 0.373, 0.8808, 0.4266], ["Si", 0.0106, 0.0838, 0.5239], ["N", 0.6582, 0.2475, 0.4642], ["O", 0.7488, 0.7518, 0.6118], ["O", 0.4227, 0.2024, 0.4826], ["O", 0.8385, 0.4946, 0.8808], ["O", 0.7214, 0.7493, 0.7084], ["O", 0.7347, 0.7087, 0.4674], ["Si", 0.757, 0.8647, 0.7374], ["Si", 0.8807, 0.2484, 0.707], ["O", 0.1219, 0.4419, 0.9042], ["O", 0.9887, 0.0233, 0.8927], ["Si", 0.3016, 0.3787, 0.8269], ["N", 0.2563, 0.8962, 0.9565], ["N", 0.9016, 0.3298, 0.5999], ["O", 0.8693, 0.556, 0.6253], ["O", 0.491, 0.7583, 0.6897], ["O", 0.8165, 0.1439, 0.6768], ["O", 0.9024, 0.9, 0.7389], ["N", 0.8634, 0.3686, 0.4327], ["O", 0.2587, 0.0493, 0.5946], ["O", 0.3681, 0.3841, 0.4284], ["Si", 0.2394, 0.7741, 0.5008], ["Si", 0.0777, 0.49, 0.7918], ["O", 0.5833, 0.5413, 0.6925], ["N", 0.1384, 0.8457, 0.7601], ["O", 0.9902, 0.2571, 0.882], ["Si", 0.2572, 0.5002, 0.9075], ["O", 0.2962, 0.5, 0.9548], ["N", 0.1358, 0.1756, 0.5333], ["O", 0.252, 0.6378, 0.8901], ["O", 0.4791, 0.7826, 0.9589], ["O", 0.526, 0.3763, 0.5221], ["N", 0.7535, 0.3546, 0.8191], ["O", 0.725, 0.6056, 0.8196], ["N", 0.6225, 0.7788, 0.5385], ["Si", 0.2601, 0.7757, 0.8745], ["O", 0.5726, 0.4904, 0.4561], ["Si", 0.4226, 0.3409, 0.7681], ["Si", 0.8433, 0.414, 0.6374], ["Si", 0.606, 0.085, 0.5748], ["O", 0.3446, 0.1395, 0.6652], ["O", 0.5554, 0.0226, 0.4516], ["Si", 0.8247, 0.5199, 0.9291], ["O", 0.4234, 0.1518, 0.8754], ["O", 0.6887, 0.2047, 0.5824], ["N", 0.344, 0.4001, 0.8772], ["Si", 0.4374, 0.8646, 0.8397], ["Si", 0.3964, 0.304, 0.5178], ["N", 0.763, 0.2262, 0.7421], ["Si", 0.235, 0.1808, 0.5737], ["O", 0.9819, 0.7586, 0.9592], ["Si", 0.5918, 0.6743, 0.7127], ["N", 0.7456, 0.4115, 0.956], ["O", 0.1772, 0.2434, 0.454], ["O", 0.4467, 0.9957, 0.8175], ["O", 0.0023, 0.0403, 0.476], ["Si", 0.2768, 0.3748, 0.637], ["O", 0.0195, 0.9725, 0.5561], ["O", 0.6318, 0.1874, 0.974], ["O", 0.9651, 0.9147, 0.8189], ["O", 0.3599, 0.4624, 0.7886], ["O", 0.5569, 0.7799, 0.8336], ["Si", 0.8294, 0.2336, 0.5737], ["Si", 0.0613, 0.3747, 0.7035], ["O", 0.3408, 0.6878, 0.6297], ["O", 0.371, 0.2791, 0.7272], ["Si", 0.7097, 0.2655, 0.9381], ["Si", 0.8525, 0.6619, 0.5932], ["Si", 0.6514, 0.8308, 0.5878], ["O", 0.4769, 0.0185, 0.9515], ["O", 0.1457, 0.6217, 0.7964], ["Si", 0.3934, 0.5837, 0.5994], ["N", 0.2238, 0.703, 0.4585], ["O", 0.1533, 0.1094, 0.9986], ["Si", 0.7003, 0.2365, 0.852], ["Si", 0.9016, 0.1435, 0.8923], ["O", 0.8827, 0.1538, 0.5368], ["O", 0.8682, 0.8795, 0.4353], ["O", 0.1804, 0.3979, 0.6746], ["O", 0.6851, 0.984, 0.7216], ["O", 0.8301, 0.1705, 0.9347], ["Si", 0.2052, 0.751, 0.7907], ["Si", 0.8977, 0.4227, 0.4804], ["O", 0.5776, 0.0846, 0.5269], ["O", 0.7674, 0.4252, 0.5054], ["O", 0.9414, 0.5105, 0.8078], ["N", 0.3827, 0.8629, 0.8887], ["O", 0.806, 0.6244, 0.547], ["Si", 0.1465, 0.2955, 0.4991], ["O", 0.4944, 0.0723, 0.6065], ["O", 0.9566, 0.5281, 0.9522], ["O", 0.1232, 0.8314, 0.872], ["Si", 0.3579, 0.2572, 0.9018], ["O", 0.5653, 0.6667, 0.7613], ["Si", 0.9957, 0.8297, 0.5482], ["Si", 0.4279, 0.7928, 0.6473], ["Si", 0.5618, 0.4552, 0.6522], ["O", 0.2678, 0.3767, 0.5103], ["Si", 0.6322, 0.3889, 0.4867], ["Si", 0.5571, 0.1377, 0.4811], ["Si", 0.6994, 0.1249, 0.7079], ["Si", 0.4628, 0.1418, 0.8278], ["O", 0.8079, 0.1311, 0.8551], ["O", 0.355, 0.9163, 0.6523], ["O", 0.6936, 0.9704, 0.5861], ["N", 0.3135, 0.7793, 0.8233], ["O", 0.5999, 0.5994, 0.9921], ["O", 0.8864, 0.8124, 0.8871], ["Si", 0.0935, 0.3006, 0.9134], ["O", 0.3689, 0.2308, 0.5592], ["Si", 0.8129, 0.4902, 0.8323]]}, "definitions": "The barrier for holes is the channel's valence edge less the insulator's, and that for electrons is the insulator's conduction edge less the channel's. By our own rule, the glass's valence edge passes over one filled level for every 20 anions, which in oxides usually puts it 0.2 to 0.7 eV under the highest, and with nitrogen can put it further. Its conduction edge passes over up to as many empty levels that are spread over fewer than ten atoms.", "run_times": ["r²SCAN and HSE06 on the channel's crystal in our DFT code (8 atoms): 120 s on 16 vCPUs (Intel Xeon).", "melt, quench and vibrations of the glass with PET-MAD, 6 runs (121 atoms): 1,526 to 1,768 s each on 4 vCPUs (Intel Xeon).", "r²SCAN relaxation of the glass in our DFT code, 6 runs (121 atoms): 119 to 493 s each on 16 vCPUs (AMD EPYC, Intel Xeon).", "levels of the glass in our DFT code, once with HSE06 and twice with dielectric-dependent PBE0, 6 runs (121 atoms): 172 to 542 s each on 16 vCPUs (AMD EPYC, Intel Xeon).", "melt and quench of the insulator on the channel with PET-MAD, 10 runs (238 atoms): 683 to 1,544 s each on 16 vCPUs (AMD EPYC, Intel Xeon).", "r²SCAN relaxation of the stack in our DFT code, 10 runs (238 atoms): 141 to 377 s each on 16 vCPUs (AMD EPYC, Intel Xeon)."]}